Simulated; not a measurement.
{"formula": "La3Ni2Pd2Si4", "space_group": "Immm", "property": "relaxed structure and formation energy", "method": {"name": "r²SCAN", "program": "dft", "known_error": "On alloys and other crystals with few anions or none in our tests, it missed measured formation enthalpies by 0.05 eV per atom and volumes by 1.5% on average. Its competing phases and elements may have used any of our builds. Put on one zero, their energies agreed within 0.13 meV per atom in nine of ten, but about one magnetic run in fifty ended in another state."}, "notes": ["A learned potential took the relaxation's first steps, and DFT finished it. No distortion of lower symmetry was looked for, except any that an order of spins or orbitals brings, so the crystal may be unstable against one.", "The hull is built from a list of measured and predicted phases of these elements, in the same method. Most of those were relaxed by a learned potential and then loosely by DFT, which in a few left the potential's cell as it was.", "In our tests the cohesive energies of 22 transition metals missed by 0.4 eV per atom on average, and a compound carries its elements' errors in proportion.", "The states at the Fermi level are averaged over about 0.1 eV.", "A label such as La1 counts that element's sites, in the structure's order.", "Our list of phases has no other structure of this formula, so none was compared."], "structure": {"cell": {"a": 4.154, "b": 4.313, "c": 23.931}, "sites": [["La", "2a", 0, 0, 0], ["La", "4j", 0.5, 0, 0.145], ["Ni", "4j", 0.5, 0, 0.4026], ["Pd", "4i", 0, 0, 0.2481], ["Si", "4i", 0, 0, 0.4487], ["Si", "4j", 0.5, 0, 0.306]], "relaxed_in": "r²SCAN", "before_relaxation": {"source": "a calculated one from the Open Quantum Materials Database", "space_group": "Immm", "cell": {"a": 4.172, "b": 4.288, "c": 24.1}, "sites": [["La", "2a", 0, 0, 0], ["La", "4j", 0.5, 0, 0.1446], ["Ni", "4j", 0.5, 0, 0.4031], ["Pd", "4i", 0, 0, 0.2481], ["Si", "4i", 0, 0, 0.4493], ["Si", "4j", 0.5, 0, 0.3061]]}}, "values": {"formation_energy_eV_per_atom": -0.848, "energy_above_hull_meV_per_atom": 48, "cohesive_energy_eV_per_atom": 5.21, "band_gap_eV": 0.0, "states_at_fermi_level_per_eV_per_atom": 0.64, "unenhanced_sommerfeld_coefficient_mJ_per_K2_per_mol_of_atoms": 1.5, "density_g_per_cm3": 6.66, "volume_Å3_per_atom": 19.49, "magnetic_order": "none", "dimensions_of_bonding": 3, "is_polar": false, "nearest_neighbours_Å": {"Ni–Si": 2.31, "Pd–Si": 2.5, "La–Si": 3.11, "La–Ni": 3.18}, "neighbours": {"La1": "4 Ni at 3.18 Å and 8 Si at 3.24 Å", "La2": "6 Si (2 at 3.11 and 4 at 3.22 Å), 4 Ni at 3.20 Å and 4 Pd (2 at 3.23 and 2 at 3.35 Å) [1 more Si at 3.85 Å]", "Ni": "3 Si (1 at 2.31 and 2 at 2.35 Å) and 6 La (2 at 3.18 and 4 at 3.20 Å)", "Pd": "4 Si (2 at 2.50 and 2 at 2.52 Å), 4 Pd at 3.00 Å and 4 La (2 at 3.23 and 2 at 3.35 Å)", "Si1": "2 Ni at 2.35 Å, 1 Si at 2.46 Å and 6 La (2 at 3.11 and 4 at 3.24 Å)", "Si2": "1 Ni at 2.31 Å, 4 Pd (2 at 2.50 and 2 at 2.52 Å) and 4 La at 3.22 Å [1 more La at 3.85 Å]"}, "lowest_mixture_of_other_formulas": [{"formula": "LaPdSi", "space_group": "P2_1/c", "share_of_atoms": 0.545, "formation_energy_eV_per_atom": -0.994, "structure_is_from": "the Materials Project"}, {"formula": "LaNi2Si2", "space_group": "I4/mmm", "share_of_atoms": 0.455, "formation_energy_eV_per_atom": -0.778, "structure_is_from": "the Materials Project"}], "energy_above_that_mixture_meV_per_atom": 48}, "notes_on_the_results": {"notes": ["The formation energy is relative to double hcp La, ferromagnetic fcc Ni, fcc Pd (ferromagnetic in r²SCAN, unlike the real metal; the moments lower that metal by about 10 meV per Pd atom) and diamond Si.", "No lower state came from starting with parallel or opposed spins."]}, "run_times": {"relaxation_and_ground_state": ["The learned potential PET-OMat, first guess at the structure, which DFT may not use (11 atoms): 8 s on 4 vCPUs (Intel Xeon).", "r²SCAN single point, 7 runs (11 atoms): from 12 s (144 k-points, light settings) to 39 s (144 k-points, spin-polarised, light settings) on 4 vCPUs (AMD EPYC), summing to 2.8 min.", "r²SCAN single point, 5 runs: from 10 s (11 atoms, 480 k-points) to 27 s (22 atoms, 100 k-points, spin-polarised, light settings) on 16 vCPUs (AMD EPYC), summing to 1.8 min.", "r²SCAN relaxation (11 atoms, 200 k-points, 5 steps): 12 s on 16 vCPUs (AMD EPYC).", "r²SCAN single point with band energies (11 atoms, 200 k-points, bands at 186 k-points): 17 s on 16 vCPUs (AMD EPYC).", "Together these used 48 vCPU-minutes."]}}